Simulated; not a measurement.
{"formula": "Ti4P3", "space_group": "I-43d", "property": "surface energy and work function", "of": {"face": "(1 0 0)", "termination": "half a plane of P, with 2 Ti at 0.51 Å beneath it as cut"}, "method": {"name": "r²SCAN on a slab", "program": "dft", "known_error": "In our r²SCAN tests, work functions were 0.2 eV too low on average and up to 0.7 (37 faces of 16 crystals), and five elements' mean surface energies within 21% of measurement; compounds' are untested."}, "notes": ["The surface stress is rough: in our test on one face of a metal, it went from 0.8 to 1.9 N/m with the mesh and the thickness.", "The cut leaves half of one plane on each side, and a face that ends in a whole plane can have very different values.", "The cut breaks 29.1 Ti–P (2.45 to 2.69 Å) and 14.6 Ti–Ti (2.87 to 3.21 Å) bonds per nm², for the two new faces together.", "The slab is bare and stoichiometric. A learned potential (PET-OMat) chose its cut and starting positions, from which r²SCAN relaxed it. A reconstruction may have been missed, and no other thickness was tried."], "values": {"surface_energy_J_per_m2": 1.57, "work_function_eV": 4.16, "tensile_surface_stress_averaged_over_directions_N_per_m": 1.8, "outer_atoms_move_out_from_slab_middle_A": {"P": 0.03}}, "structure": {"cell": {"a": 7.412}, "sites": [["Ti", "16c", 0.0686, 0.0686, 0.0686], ["P", "12a", 0.375, 0, 0.25]], "relaxed_in": "r²SCAN", "starting_structure": "a measured one from the Crystallography Open Database", "slab": {"atoms": 42, "thickness_A": 11.1, "surface_cell": {"a": 7.41, "b": 7.41, "gamma": 90.0}}}, "ground_state": {"method": "r²SCAN", "program": "dft", "energy_above_hull_meV_per_atom": 39, "magnetic_order": "none"}, "notes_on_the_results": {"notes": ["Another cut of this face gives 1.62 J/m², as the mean of its two sides.", "Another cut of this face gives 1.55 J/m², as the mean of its two sides."]}, "run_times": {"this_property": ["The learned potential PET-OMat, first guess at the structure, which DFT may not use (14 atoms): 7 s on 4 vCPUs (Intel Xeon).", "The learned potential PET-OMat, screening and relaxations of candidate slabs, 3 runs (at most 112 atoms): from 46 s (1 face) to 1.8 min (8 faces) on 16 vCPUs, summing to 3.7 min.", "r²SCAN relaxation in a fixed cell, 8 runs (cell with vacuum): from 53 s (42 atoms, 25 k-points, 5 steps) to 4.3 min (84 atoms, 15 k-points, 5 steps) on 16 vCPUs (AMD EPYC), summing to 17 min.", "r²SCAN single point, 10 runs: from 72 s (42 atoms, 64 k-points, cell with vacuum) to 3.5 min (70 atoms, 40 k-points, cell with vacuum) on 16 vCPUs (AMD EPYC), summing to 23 min.", "r²SCAN single point, 3 runs (14 atoms): from 2.7 min (1,053 k-points) to 5.5 min (1,120 k-points) on 4 vCPUs (AMD EPYC), summing to 11 min.", "Together these used 12 vCPU-hours.", "These runs were for 8 cuts of its faces together."]}}